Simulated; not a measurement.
{"formula": "Ca2BiAs2", "space_group": "P4/mbm", "property": "orbital make-up of the electronic states", "method": {"name": "r²SCAN+rVV10, with Löwdin's projections of the states", "program": "our DFT code", "known_error": "In our tests on 61 crystals, our DFT code and VASP agreed within 0.05 eV on a centre and 1 point on a share nine times in ten, but another choice of orbitals often changes a share by 10 to 60% of itself, and typically moves a centre by 0.1 eV, or by 0.3 for an early metal's d and 0.7 for a metal's p."}, "notes": ["Our DFT code projects the states on free atoms' orbitals, made orthogonal by Löwdin's method, and our own script averages over energy, so counts and shares are approximate.", "A shell's centre is the mean energy of the middle 80% of its filled states, over all its element's atoms, and its marks are the means around their 10% and 90% points. Its count includes its share of the bonds, so a formally empty shell has one too.", "Energies are from the Fermi level, and states are counted down to −17 eV. A shell may have gaps between its marks, so its centre is a mean and needn't be a level. Weight in a distant band can pull a mark far out, and the centre too.", "Densities of states are of both spins, and are converged to about 5%, except beside narrow peaks and in dips. Those at the Fermi level are averaged over about 0.1 eV, so beside a steep edge they take in its tail.", "The rest of the states lies in shells that aren't named, such as most elements' outer s, or in no orbital, as between the atoms. Most metals' empty p shells aren't projected on, so their neighbours' counts and shares take in part of that weight.", "The empty d shell of Ca is projected on for the shares, and not for the counts.", "The d shell of Ca is wide enough to take in part of the neighbours' states, so its weight at the Fermi level can be too high.", "These states are calculated without spin–orbit coupling, which would split Bi 6p."], "structure": {"cell": {"a": 7.987, "c": 3.976}, "sites": [["Ca", "4g", 0.1459, 0.6459, 0], ["Bi", "2b", 0, 0, 0.5], ["As", "4h", 0.3398, 0.8398, 0.5]], "relaxed_in": "r²SCAN+rVV10", "starting_structure": "a calculated one from the Alexandria database"}, "values": {"filled_shells": {"Bi 6s": {"electrons_per_atom": 1.9, "centre_eV": -10.68, "lower_mark_eV": -12.1, "upper_mark_eV": -5.0}, "Bi 6p": {"electrons_per_atom": 3.1, "centre_eV": null, "lower_mark_eV": null, "upper_mark_eV": -0.8}, "As 4s": {"electrons_per_atom": 1.8, "centre_eV": -9.81, "lower_mark_eV": -11.4, "upper_mark_eV": -7.0}, "As 4p": {"electrons_per_atom": 4.4, "centre_eV": -1.73, "lower_mark_eV": -3.8, "upper_mark_eV": -0.3}}, "states_at_the_fermi_level_per_eV_per_atom": 0.29, "mean_states_per_eV_per_atom_in_ranges_from_the_fermi_level": {"−1.5 to 0 eV": 0.74, "−0.3 to 0 eV": 0.85, "0 to 0.3 eV": 0.16, "0 to 1.5 eV": 0.19}, "shares_at_the_fermi_level_percent": {"As 4p": 61, "Ca 3d": 17, "Bi 6p": 13, "Bi 6s": 5, "As 4s": 1, "the rest": 3}, "states_at_the_fermi_level_per_eV_per_atom_of_its_element": {"Ca 3d": 0.13, "Bi 6s": 0.078, "Bi 6p": 0.19, "As 4s": 0.004, "As 4p": 0.44}}, "ground_state": {"method": "r²SCAN+rVV10", "program": "our DFT code", "energy_above_hull_meV_per_atom": 89, "magnetic_order": "none"}, "notes_on_the_results": {"notes": ["Part of Bi 6p lies far down, among the s bands, which pull its lower mark down to −6.9 eV, and can pull its centre too, which comes out at −2.73 eV, so neither is given as a value.", "Within 1.5 eV of the Fermi level the density of states, per eV and atom and averaged over about 0.1 eV, is highest (1.14) at −0.25 eV. It stays above half of that from −1.73 to −0.08 eV, which reaches beyond those 1.5 eV. Within 1.5 eV of the Fermi level it is lowest (0.090) at +0.45 eV."]}, "run_times": {"this_property": ["Our DFT code, r²SCAN+rVV10 single point with density of states, 2 runs (10 atoms, 225 k-points, 1,377-point k-mesh for the density of states): 19 to 21 s each on 16 vCPUs (AMD EPYC).", "Of these, the runs added for the analysis of the shells (methods run: r²SCAN+rVV10) used 5.1 vCPU-minutes.", "Of these, the runs added for the analysis of the Fermi level (methods run: r²SCAN+rVV10) used 5.6 vCPU-minutes.", "A calculation may also rest on runs that weren't added for it."]}}